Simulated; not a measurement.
{"formula": "Gd3SnO", "space_group": "Pm-3m", "property": "relaxed structure and formation energy", "method": {"name": "r²SCAN", "program": "dft", "known_error": "On compounds other than oxides and halides in our tests, it missed measured formation enthalpies by 0.06 eV per atom and volumes by 1.6% on average. Its competing phases and elements may have used one too. Put on one zero, their energies agreed within 0.13 meV per atom in nine of ten, but about one magnetic run in fifty ended in another state."}, "notes": ["A learned potential took the relaxation's first steps, and DFT finished it. No distortion of lower symmetry was looked for, except any that an order of spins or orbitals brings, so the crystal may be unstable against one.", "The values with spin–orbit coupling rest on a further run, with no atom moved and the spins started along c. All the others leave it out.", "The hull is built from a list of measured and predicted phases of these elements, in the same method. Most of those were relaxed by a learned potential and then loosely by DFT, which in a few left the potential's cell as it was.", "The states at the Fermi level are averaged over about 0.1 eV.", "Our list of phases has no other structure of this formula, so none was compared.", "r²SCAN can choose the wrong magnetic order in a metal."], "values": {"formation_energy_eV_per_atom": -1.586, "energy_above_hull_meV_per_atom": 104, "cohesive_energy_eV_per_atom": 5.22, "band_gap_eV": 0.0, "states_at_fermi_level_per_eV_per_atom": 0.62, "unenhanced_sommerfeld_coefficient_mJ_per_K2_per_mol_of_atoms": 1.46, "density_g_per_cm3": 8.9, "volume_Å3_per_atom": 22.63, "magnetic_order": "antiferromagnetic", "kind_of_order_is_decided_in_this_method": true, "net_moment_μB_per_formula_unit": 0.0, "formation_energy_with_spin_orbit_eV_per_atom": -1.587, "band_gap_with_spin_orbit_eV": 0.0, "states_at_fermi_level_with_spin_orbit_per_eV_per_atom": 0.6, "dimensions_of_bonding": 3, "is_polar": false, "nearest_neighbours_Å": {"Gd–O": 2.42, "Gd–Sn": 3.42}, "neighbours": {"Gd": "2 O at 2.42 Å (180° apart), 8 Gd at 3.42 Å and 4 Sn at 3.42 Å", "Sn": "12 Gd at 3.42 Å [cuboctahedron]", "O": "6 Gd at 2.42 Å [OGd₆ octahedron]"}, "lowest_mixture_of_other_formulas": [{"formula": "Gd5Sn3", "space_group": "I4/mcm", "share_of_atoms": 0.533, "formation_energy_eV_per_atom": -0.842, "structure_is_by_analogy": true}, {"formula": "Gd2O3", "space_group": "Ia-3", "share_of_atoms": 0.333, "formation_energy_eV_per_atom": -3.722, "structure_is_from": "the Materials Project"}, {"formula": "Gd", "share_of_atoms": 0.133}], "energy_above_that_mixture_meV_per_atom": 104}, "structure": {"cell": {"a": 4.836}, "sites": [["Gd", "3c", 0, 0.5, 0.5], ["Sn", "1a", 0, 0, 0], ["O", "1b", 0.5, 0.5, 0.5]], "relaxed_in": "r²SCAN", "before_relaxation": {"source": "a calculated one, made by putting other elements into a structure from the Materials Project or the Crystallography Open Database and relaxing it with the learned potential PET-OMat", "space_group": "Pm-3m", "cell": {"a": 4.84}, "sites": [["Gd", "3c", 0, 0.5, 0.5], ["Sn", "1a", 0, 0, 0], ["O", "1b", 0.5, 0.5, 0.5]]}}, "notes_on_the_results": {"notes": ["The formation energy is relative to ferromagnetic hcp Gd, grey Sn and O₂ molecules.", "In its magnetic order, a distortion strains the crystal by up to 0.3% and shifts atoms by up to 0.09 Å, which is averaged out in the structure that is given. Before that averaging, 2/3 of Gd has 2 O at 2.42 Å and 1/3 has 2 O at 2.36 and 2.49 Å."]}, "run_times": {"relaxation_and_ground_state": ["r²SCAN single point, 14 runs (spin-polarised): from 5 s (5 atoms, 432 k-points, light settings) to 61 s (10 atoms, 432 k-points) on 4 vCPUs, summing to 5.6 min.", "r²SCAN relaxation, 5 runs (spin-polarised): from 16 s (5 atoms, 500 k-points, 4 steps) to 1.9 min (10 atoms, 432 k-points, 7 steps) on 4 vCPUs (Intel Xeon), summing to 5.8 min.", "r²SCAN single point with band energies (10 atoms, 432 k-points, bands at 121 k-points, spin-polarised): 3.1 min on 4 vCPUs (Intel Xeon Platinum 8375C).", "r²SCAN single point with density of states (10 atoms, 72 k-points, 576-point k-mesh for the density of states, spin-polarised): 50 s on 4 vCPUs (Intel Xeon 6975P-C).", "r²SCAN+SOC single point with density of states (10 atoms, 72 k-points, 576-point k-mesh for the density of states): 2.5 min on 16 vCPUs (AMD EPYC).", "Together these used 1.7 vCPU-hours."]}}